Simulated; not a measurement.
{"formula": "RbCrCl3", "space_group": "C2/c", "property": "band gap and magnetic moments under pressure", "method": {"name": "r²SCAN+U+rVV10 (U = 1 eV on Cr), from cells of slightly less and more volume with the shape and atoms relaxed, at 0 K", "program": "dft", "known_error": "In our tests of r²SCAN on nine mostly stiff crystals without moments, the gap's dE/d ln V was on average 1.0 eV from the measured one and its dE/dP 7 meV per GPa, though a soft crystal's error per GPa can be many times that, and those tests say nothing of a magnet's slopes."}, "notes": ["The remaining notes are on the crystal's structure and ground state.", "In our tests on five chlorides and bromides, the gap in r²SCAN with a U was up to 1.5 eV too narrow.", "r²SCAN+U+rVV10 can choose the wrong magnetic order, or give one to a crystal that really has none."], "structure": {"cell": {"a": 12.09, "b": 6.942, "c": 12.392, "beta": 93.18}, "sites": [["Rb", "8f", 0.166, 0.4816, 0.3712], ["Cr", "4a", 0, 0, 0], ["Cr", "4e", 0, 0.9653, 0.25], ["Cl", "8f", 0.0789, 0.2136, 0.1399], ["Cl", "8f", 0.0841, 0.2738, 0.6427], ["Cl", "8f", 0.1674, 0.0144, 0.9073]], "relaxed_in": "r²SCAN+U+rVV10 (U = 1 eV on Cr)", "starting_structure": "a calculated one from the Materials Project"}, "values": {"gap_slope_with_pressure_meV_per_GPa": -97.3, "gap_slope_with_log_volume_eV": 1.92, "least_direct_gap_slope_with_log_volume_eV": 1.62, "log_moment_slope_with_log_volume": 0.1, "hydrostatic_bulk_modulus_GPa": 19.7}, "ground_state": {"method": "r²SCAN+U+rVV10", "program": "dft", "energy_above_hull_meV_per_atom": 0, "band_gap_eV": 1.56, "magnetic_order": "ferrimagnetic"}, "notes_on_the_results": {"notes": ["With 2% less and more volume (steps of 0.02 in ln V), and the shape and atoms relaxed, in the same magnetic order, the pressure changes by +0.42 and −0.37 GPa, which is a bulk modulus of 19.7 GPa. Each 1% of volume changes a by 0.32%, b by 0.32% and c by 0.38%, and the angles too.", "The r²SCAN+U+rVV10 gap changes by −38 meV when squeezed and by +38 meV when stretched, so dE/d ln V is 1.92 eV and dE/dP is −97.3 meV per GPa.", "The least direct gap changes by −32 meV when squeezed and by +33 meV when stretched, so its dE/d ln V is 1.62 eV and its dE/dP is −82.3 meV per GPa.", "The integral of the spin density's size, which is 0.82 μB per atom, changes by −0.21% when squeezed and by +0.20% when stretched, so d ln m/d ln V is 0.10.", "The remaining notes are on the crystal's structure and ground state.", "The crystal's relaxation began in space group C2 with 20 atoms in the primitive cell, and ended within 0.03 Å of the higher symmetry of space group C2/c.", "Its opposed Cr moments are equal, as in an antiferromagnet, and it counts as ferrimagnetic only because no symmetry relates their sites."]}, "run_times": {"this_property": ["r²SCAN+U+rVV10 relaxation in a fixed cell, 9 runs (20 atoms, 81 k-points, spin-polarised): from 29 s (2 steps) to 2.4 min (5 steps) on 16 vCPUs, summing to 12 min.", "r²SCAN+U+rVV10 single point with band energies, 3 runs (20 atoms, 81 k-points, bands at 35 k-points, spin-polarised): 30 to 32 s each on 16 vCPUs (AMD EPYC), summing to 92 s.", "Together these used 3.5 vCPU-hours."]}}